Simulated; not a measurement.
{"formula": "Zr3NbPd2", "space_group": "P4/mmm", "property": "electric field gradients and quadrupole couplings", "method": {"name": "r²SCAN", "program": "our DFT code", "known_error": "In our tests on 74 crystals, none a known magnet or with a U, 83 quadrupole couplings lay typically 10% from the measured ones, but small ones can be far off, and in four salts with nearly degenerate d orbitals Fe's Mössbauer splittings were mostly 1.6 to 3 times too large."}, "notes": ["The gradients are for atoms at rest. Vzz is the tensor's principal value of largest size. A coupling is the size of eQVzz/h, for the isotope's tabulated quadrupole moment Q (Stone, IAEA, INDC(NDS)-0833, 2021). A site's number counts its element's sites in the structure's order.", "The gradient at Pd is what is left of large parts that cancel. In our repeats of gradients over 0.3 × 10²¹ V/m² that passed our other checks, our DFT code's and VASP's sizes differed by over a quarter at 3 of 36 sites of Pd and 12 of 55 of Pt.", "The gradients are those of the magnetic state, whose order, uneven filling of the orbitals or slight distortion can give a site a gradient or an asymmetry that the structure's symmetry forbids. Where it makes a site's atoms differ, the largest is given. An NQR line leaves out the hyperfine field of that order, which would split it."], "caution": "Some of these results are doubtful; see the notes after them.", "values": {"sites": {"Zr1": {"Vzz_1e21_V_per_m2": -1.09, "asymmetry": 0.0, "isotope": "91Zr", "quadrupole_coupling_size_MHz": 4.65, "highest_NQR_line_MHz": 1.39}, "Zr2": {"Vzz_1e21_V_per_m2": 0.6, "asymmetry": 0.0, "isotope": "91Zr", "quadrupole_coupling_size_MHz": 2.57, "highest_NQR_line_MHz": 0.771}, "Nb": {"Vzz_1e21_V_per_m2": 8.47, "asymmetry": 0.0, "Vzz_axis": "along c", "isotope": "93Nb", "quadrupole_coupling_size_MHz": 65.6, "highest_NQR_line_MHz": 10.9}, "Pd": {"Vzz_1e21_V_per_m2": -5.11, "asymmetry": 0.0, "isotope": "105Pd", "quadrupole_coupling_size_MHz": 81.6, "highest_NQR_line_MHz": 24.5}}}, "structure": {"cell": {"a": 3.262, "c": 10.81}, "sites": [["Zr", "1a", 0, 0, 0], ["Zr", "2g", 0, 0, 0.3283], ["Nb", "1d", 0.5, 0.5, 0.5], ["Pd", "2h", 0.5, 0.5, 0.1722]], "relaxed_in": "r²SCAN", "starting_structure": "a calculated one from the Alexandria database"}, "ground_state": {"method": "r²SCAN", "program": "our DFT code", "energy_above_hull_meV_per_atom": 83, "magnetic_order": "ferromagnetic", "kind_of_order_is_decided_in_this_method": false}, "notes_on_the_results": {"notes": ["By Löwdin's projections, Nb's d orbitals hold 4.42 electrons, and dxy + dx²−y² − (dxz + dyz)/2 − dz² is −0.10, with z along the axis of Vzz. These counts move charge from anions to cations, so they compare only between sites with like neighbours, and to about 0.03 electron. A positive imbalance makes Vzz more positive, but uneven p orbitals, which aren't counted, often outweigh it.", "At Zr1, Zr2 and Pd, a coarser mesh of k-points may change the gradient by up to a quarter, or by 0.04 × 10²¹ V/m² where it is small.", "The remaining notes are on the crystal's structure and ground state.", "The magnetic order is undecided, since the lowest states are too close to rank with confidence. DFT often gives a metal weak moments that the real one lacks, so this one's may not be real."]}, "run_times": {"this_property": ["Our DFT code, r²SCAN single point with electric field gradients, 2 runs (6 atoms, spin-polarised): 33 s (1,568 k-points) and 42 s (3,380 k-points) on 16 vCPUs (AMD EPYC).", "Our DFT code, r²SCAN single point (6 atoms, 968 k-points, spin-polarised): 65 s on 4 vCPUs (AMD EPYC).", "Together these used 24 vCPU-minutes."]}}